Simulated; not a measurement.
{"formula": "SrMoO4", "space_group": "I4_1/a", "property": "an insulator's optical gap, which is its quasiparticle gap less the exciton's binding", "method": {"name": "G₀W₀ with the Bethe–Salpeter equation, starting from the crystal as relaxed in r²SCAN", "program": "dft", "as_run": ["Optical gap by G₀W₀ and the Bethe–Salpeter equation, in the DFT code, from r²SCAN's states on its structure from r²SCAN. Spin–orbit coupling, phonons and the ions' screening are left out."], "by_quantity": ["optical gap: G₀W₀ and the Bethe–Salpeter equation, for the lowest exciton, which may be dark or indirect"], "in_general": "The lowest singlet exciton's binding energy is taken off G₀W₀'s gap from r²SCAN, which copper can make 1 eV too low. Spin–orbit coupling, phonons and the ions' screening are left out. The result missed 45 measured optical gaps above 3 eV by 0.4 eV on average, against HSE06's 0.8. It was 0.3 eV too high in d⁰ and f⁰ oxides under 5 eV, probably partly because our basis is incomplete, and averaged 0.3 too low above 5 eV. The DFT code calculates the quasiparticle levels and solves the equation. Our own scripts extrapolate both in k-points and basis, subtract the binding from the gap, and use the Wannier–Mott formula for an exciton that is too wide.", "caveats": ["No parameter was fitted to measurement, but r²SCAN is G₀W₀'s usual start here because it came nearest to measured gaps in tests, which may have included this crystal."]}, "notes": ["Optical gap by G₀W₀ and the Bethe–Salpeter equation, in the DFT code, from r²SCAN's states on its structure from r²SCAN. Spin–orbit coupling, phonons and the ions' screening are left out."], "caution": "Some of these results are doubtful; see the notes after them.", "values": {"optical_gap_by_G₀W₀_and_the_Bethe–Salpeter_equation_in_eV": 4.41, "energy_of_the_lowest_direct_exciton_by_G₀W₀_and_the_Bethe–Salpeter_equation_in_eV": 4.41, "excess_of_the_least_direct_gap_over_the_band_gap_by_G₀W₀_before_the_exciton_in_eV": 0, "binding_energy_of_the_exciton_that_the_optical_gap_counts_in_eV": 1.82, "band_gap_by_G₀W₀_before_the_exciton_in_eV": 6.23, "is_found_to_have_a_dark_or_weak_lowest_exciton_with_no_bright_line_within_0.4_eV_(counted_as_no_if_its_brightness_isn't_calculated)": false}, "structure": {"origin_choice": 2, "cell": {"a": 5.411, "c": 11.987}, "sites": [["Sr", "4a", 0, 0.25, 0.125], ["Mo", "4b", 0, 0.25, 0.625], ["O", "16f", 0.138, 0.0137, 0.7065]], "relaxed_in": "r²SCAN", "starting_structure": "a measured one from the Crystallography Open Database"}, "notes_on_the_results": {"notes": ["Band gap by G₀W₀: 6.23 eV, direct, at Γ. Other k-points, in another valley or along a flat band, lie so near an edge in energy that whether the gap is direct is too close to tell. Taken at face value, the valence band is 0.03 eV lower at a point near k = (0, 0, 0.5) than at Γ, and the conduction band is 0.04 eV higher at a point near k = (0, 0, 0.5) than at Γ. Here k is in the reciprocal axes of the conventional cell.", "On r²SCAN's bands, all moved by one shift, the equation binds the lowest singlet exciton by 1.91 eV below the least direct gap, with an electronic permittivity of 3.22 in the random-phase approximation, after numerical corrections to the 1.90 and 1.90 eV that meshes of 64 and 128 k-points give. On G₀W₀'s own levels, by a run on a coarse mesh, that becomes 1.82 eV.", "The lowest singlet is dark, with an oscillator strength under 0.0001 per nm³. It sets the optical gap all the same, since it can still absorb a little, by itself or with a phonon. The first bright line lies about 388 meV above it.", "Optical gap: 4.41 eV, with a numerical error of about 0.09 eV."], "on_the_method": {"uncertainty_of_the_calculation": {"optical gap": "0.09 eV"}}}, "run_times": {"this_calculation": ["G₀W₀@r²SCAN quasiparticle energies with their ground state, 5 runs (12 atoms): from 23 s (4 k-points, 446 bands, 100 eV screening cutoff) to 6.2 min (32 k-points, 446 bands, 100 eV screening cutoff) on 4 vCPUs (Intel Xeon), summing to 13 min.", "G₀W₀@r²SCAN quasiparticle energies with their ground state (12 atoms, 4 k-points, 1,718 bands, 260 eV screening cutoff): 3.5 min on 16 vCPUs (AMD EPYC).", "r²SCAN single point with band energies, 3 runs (12 atoms): from 3 s (75 k-points, bands at 5 k-points) to 13 s (200 k-points, bands at 53 k-points) on 4 vCPUs (Intel Xeon), summing to 27 s.", "r²SCAN DFPT permittivity and Born charges with their ground state (12 atoms, 75 k-points): 25 s on 16 vCPUs (AMD EPYC).", "BSE@r²SCAN singlet and triplet excitons with their ground state and RPA screening, 5 runs (12 atoms): from 12 s (32 k-points, 17 valence and 10 conduction bands, 141 empty bands in the screening, 50 eV screening cutoff) to 3.1 min (128 k-points, 17 valence and 10 conduction bands, 141 empty bands in the screening, 50 eV screening cutoff) on 16 vCPUs, summing to 7.7 min.", "BSE@G₀W₀@r²SCAN singlet exciton with its quasiparticle energies and ground state (12 atoms, 4×4×4 k-mesh, 17 valence and 10 conduction bands, 398 empty bands in the screening, 100 eV screening cutoff): 6.1 min on 16 vCPUs (Intel Xeon).", "Together these used 5.6 vCPU-hours."]}}